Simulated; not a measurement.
{"formula": "Ag3NSeO3", "space_group": "R3c", "property": "point defect", "of": {"defect": "interstitial Ag"}, "method": {"name": "r²SCAN supercell at one k-point, searched from several starting structures in PBEsol, relaxed in VASP, given its energies by single points in our DFT code, corrected for its size, and set against HSE06's band edges", "program": "VASP 6.6.1 for the supercells' structures, with our DFT code for their energies, our DFT code for the band edges and the permittivity, and pydefect 0.10.1 for the correction", "known_error": "This sort of defect wasn't checked systematically, but donors' levels deeper than 0.1 eV were 0.4 eV from measured ones on average, and anion vacancies' 0.6 eV; formation energies were 0.5 eV off for Schottky and Frenkel pairs, nearly all in halides, and a like calculation of neutral oxygen vacancies was 0.8 eV off. All those tests but the oxygen vacancies' had VASP's energies for the supercells, and not our DFT code's. The cells weren't relaxed again in our DFT code, which would usually change the energies only slightly."}, "notes": ["Charges from +3 to −1 were calculated, in a supercell of 64 atoms whose images lie 10.5 Å apart. There, at one mean-value k-point, away from Γ, VASP relaxed nine defect structures with PBEsol, and then, with r²SCAN, the best at each charge that the defect held. A relaxation stops, often at its first step in the second functional, once it is predicted to gain under 4 meV more in the first or 8 meV in the second, and that gain is counted. One that runs out of steps may have up to 50 meV left. The size correction (after Kumagai and Oba) uses a static permittivity of 8.1 to 10.6 by axis.", "Where Ag has a partly filled d or f shell, its levels are less sure, since r²SCAN misplaces such a shell.", "Only its likeliest places were calculated, so a lower one may have been missed. Only the nearest neighbours are listed, so longer bonds may be left out.", "The remaining notes are on the crystal's structure and ground state.", "r²SCAN puts Cu's and Ag's filled d levels too high, so such a compound's gap is typically 0.8 to 1.5 eV too narrow, and can close."], "caution": "Some of these results are doubtful; see the notes after them.", "structure": {"cell": {"a": 8.462, "c": 11.555}, "sites": [["Ag", "18b", 0.0609, 0.2614, 0], ["N", "6a", 0, 0, 0.068], ["Se", "6a", 0, 0, 0.2174], ["O", "18b", 0.0733, 0.2086, 0.2726]], "relaxed_in": "r²SCAN", "starting_structure": "a measured one from the Crystallography Open Database"}, "values": {"host_band_gap_eV": 1.85, "stable_charges": [1, 0], "transition_levels": [{"charges": "+1/0", "above_valence_band_eV": 1.77, "below_conduction_band_eV": 0.08, "kind": "shallow donor"}], "formation_energy_with_fermi_level_at_valence_band_top_eV": {"+1": 0.07, "0": 1.84}, "formation_energy_with_fermi_level_in_mid_gap_eV": 0.99, "growth_for_these_energies": {"chemical_potentials_from_elements_at_0_K_eV": {"Ag": 0.0}, "in_equilibrium_with": ["the phases into which the crystal would decompose, in its place", "elemental Ag", "solid Ag₂SeO₃ from the Materials Project", "solid Ag₂Se from the Materials Project"]}}, "ground_state": {"method": "r²SCAN", "program": "our DFT code", "energy_above_hull_meV_per_atom": 327, "magnetic_order": "none"}, "notes_on_the_results": {"notes": ["Aligned by the mean electrostatic potential, HSE06's valence-band top lies 0.63 eV below r²SCAN's, and its conduction-band bottom 0.30 eV above r²SCAN's, whose gap is 0.93 eV with the supercell's settings. Unless it is said below, a deep level stays put while those edges move, so its depth changes by that edge's shift.", "The formation energies and levels are from single points in our DFT code with r²SCAN, at the same k-point, on the structures that VASP relaxed: the perfect cell's and the defect's at a charge of +1. The elements' energies are our DFT code's too, as the chemical potentials are. The structures, the spins, the orbitals that decide which states count and the band masses are VASP's. So are r²SCAN's own gap and band edges above.", "The level (+1/0) is shallow: no deeper state of its electron was found by a search that began in PBEsol, and a hydrogen-like model with a calculated band mass of 0.47 free-electron masses binds it by roughly 0.082 eV.", "At a charge of +1, it has 1 N at 2.35 Å, 3 O at 2.35 to 2.45 Å and 4 Ag at 2.63 to 2.85 Å, and 2 Ag atoms have moved 0.7 to 0.8 Å away from it.", "By these energies the crystal can't form from N₂ and O₂ at 1000 K and 1 bar (−1.03 eV for N and −1.10 eV for O), so, of the growths that its competing phases allow, the one that needs the least of those gases is taken, whether or not it is the best. These energies put the crystal 325 meV per atom above its competing phases of other formulas, so it is taken as level with them, which narrows the chemical potentials' range or fixes them.", "No growth is in equilibrium with so unstable a crystal. Its own atoms' chemical potentials are on average 0.33 eV higher than those that are used, and one element's may be many times that, which would shift the formation energies, but not the levels."]}, "run_times": {"this_property": ["Our DFT code, r²SCAN single point, 3 runs: from 12 s (16 atoms, 50 k-points) to 50 s (64 atoms, 1 k-point) on 4 vCPUs, summing to 95 s.", "Our DFT code, HSE06 single point (16 atoms, 80 k-points): 56 s on 16 vCPUs (AMD EPYC).", "Our DFT code, r²SCAN single point with band energies (16 atoms, 108 k-points, bands at 4 k-points): 10 s on 4 vCPUs (AMD EPYC).", "Our DFT code, r²SCAN DFPT Γ-point phonons, permittivity and Born charges with their ground state (16 atoms, 108 k-points, further k-points of its own for the field's response): 1.9 min on 16 vCPUs (AMD EPYC).", "pydefect, finite-size charge corrections, 9 runs: 2 to 3 s each on 4 vCPUs, summing to 24 s.", "Its runs, timed or not, include those on the perfect crystal, and any on an element, but not those behind its hull of competing phases."]}}